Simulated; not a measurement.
{"formula": "UO2(SeO3)", "space_group": "P2_1/m", "property": "lattice thermal conductivity", "of": {"temperature_K": 300}, "method": {"name": "harmonic phonons by finite displacements in r²SCAN+rVV10", "program": "Our DFT code for the forces and phonopy 4.13 for the interpolation, with our own scripts for the force constants and sums", "known_error": "In our tests of r²SCAN, 11 of 136 crystals with a measured structure had an imaginary mode, and in 7 crystals whose lowest mode was at 20i to 73i cm⁻¹, VASP's lay within 9 cm⁻¹ of it."}, "notes": ["Wavevectors q are in the reciprocal axes of the conventional cell.", "The vibrations are calculated without spin–orbit coupling, which can shift them with such heavy atoms.", "The remaining notes are on the crystal's structure and ground state.", "Where empty 5f levels set the gap, that in r²SCAN+rVV10 can be far narrower than a hybrid functional's, and we haven't tested it against measurement.", "With spin–orbit coupling a gap in r²SCAN+rVV10 is usually too narrow, so it needn't be nearer the real one than the gap without."], "caution": "Some of these results are doubtful; see the notes after them.", "values": {"conductivity_W_per_m_K": null}, "structure": {"cell": {"a": 4.231, "b": 9.284, "c": 5.282, "beta": 93.17}, "sites": [["U", "2a", 0, 0, 0], ["Se", "2e", 0.3944, 0.25, 0.6739], ["O", "2e", 0.0191, 0.25, 0.782], ["O", "4f", 0.0159, 0.0961, 0.29], ["O", "4f", 0.4991, 0.6041, 0.1406]], "relaxed_in": "r²SCAN+rVV10", "starting_structure": "a measured one from the Crystallography Open Database"}, "ground_state": {"method": "r²SCAN+rVV10", "program": "our DFT code", "energy_above_hull_meV_per_atom": 0, "magnetic_order": "none"}, "notes_on_the_results": {"notes": ["No conductivity was calculated, since the Boltzmann equation needs every phonon to be real.", "There are imaginary modes at 1 of the 8 wavevectors that were calculated. The lowest calculated mode is 58i cm⁻¹ at q = (1/2, 0, 0). It has 99% of its kinetic energy on O. O moves furthest. So the crystal would distort at 0 K, unless zero-point motion prevents it. Heat can make such a structure stable, which harmonic phonons can't show."]}, "run_times": {"this_property": ["Our DFT code, r²SCAN+rVV10 single point (14 atoms, 128 k-points): 32 s on 4 vCPUs (AMD EPYC).", "Our DFT code, r²SCAN+rVV10 single point, 109 runs: from 10 s (14 atoms, 128 k-points) to 29 s (28 atoms, 64 k-points) on 16 vCPUs (AMD EPYC), summing to 38 min.", "Our DFT code, r²SCAN DFPT permittivity and Born charges with their ground state (14 atoms, 90 k-points, 144-point k-mesh for the field's response in a reduced basis, 320-point k-mesh for the sum of the electric susceptibility): 2.1 min on 16 vCPUs (AMD EPYC).", "phonopy, phonon spectrum and thermal properties from given force constants (14 atoms): 5 s on 4 vCPUs (AMD EPYC).", "phonopy, phonon density of states from given force constants (14 atoms): 3 s on 4 vCPUs (AMD EPYC).", "Together these used 11 vCPU-hours."]}}